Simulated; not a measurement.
{"material": "amorphous Si₃₂Ge₂₉Se₃₉", "family": "selector and phase-change alloys", "design": {"base": "Se", "second": "Ge", "second_percent": 29, "third": "Si", "third_percent": 32, "fourth": null, "fourth_percent": 0}, "nominal_atomic_percent": {"Ge": 29.0, "Se": 39.0, "Si": 32.0}, "method": "One cell of this glass, which learned potentials quenched from the melt and DFT then relaxed. One cell's values scatter about the glass's. The melts were cooled under a load, which was chosen to bring six trial glasses near their measured densities. So fast a quench leaves more disorder than a real glass has, and the composition may really crystallise or unmix. VASP then calculated the cells in r²SCAN+rVV10 at one k-point, without spin. A cell counts as relaxed if no force is over 0.15 eV/Å. A learned potential proposes how the ions follow a strain or a field, and directions in which it slides are pinned. That can leave one cell's modulus a fifth too high. The moduli are Voigt's averages, an upper bound. Neighbours are counted within 0.4 Å of the sum of their covalent radii but not across four-membered rings, and their means are over the atoms. The mean bond length averages each kind of bond's median. The formation energy is from the elements' crystals and molecules, whose runs had their own cutoff and k-meshes, with no correction. The electrons' responses are plain r²SCAN's. The spectrum is of independent electrons on a finer mesh, with the empty bands raised by HSE06's shift. Tauc's line is fitted where α is 100,000 to 400,000 per cm. The index is at 1550 nm, from that spectrum alone. The index leaves out the defects' absorption, below the Tauc gap or under 0.25 eV in r²SCAN. A nearly gapless cell's index can be a fifth from the others'.", "check_against_measurements": {"summary": "Against measurements on chalcogenide films and glasses, this method's mean error, and its root-mean-square error in a change, were: density 3% low and 4% (32 cases, and 1 with no value); Young's modulus 14% low and 20% (32 cases); index 7% high and 11% (18 cases); dielectric constant κ 4% high and 24% (8 cases, and 2 with no value); Tauc gap 22% low and 29% (27 cases). Over amorphous materials of all sorts, they were 1% high and 2% for 50 bond lengths, and 1% high and 13% for 53 coordination numbers. Between like materials the Tauc gap did no better than predicting no change. There were too few cases to judge dielectric constant κ. No formation energy or thermal conductivity was compared.", "properties": {"density": {"bar": "met", "least_change_taken_as_resolved": "10%"}, "Young's modulus": {"bar": "missed, with an error in a change of 20%, against a bar of 13% and 44% for predicting no change", "least_change_taken_as_resolved": "22%"}, "refractive index": {"bar": "missed, with an error in a change of 11%, against a bar of 3.5% and 22% for predicting no change", "least_change_taken_as_resolved": "13%"}, "mean bond length": {"bar": "missed, with an error in a change of 2.7% among films, against a bar of 2% and 22% for predicting no change", "least_change_taken_as_resolved": "4%"}, "mean coordination number": {"bar": "missed, with an error in a change of 13% (15% among films), against a bar of 10% and 69% for predicting no change", "least_change_taken_as_resolved": "17%"}}, "failed": {"Tauc gap, between like materials": "an error in a change of 29%, against a bar of 9% and 24% for predicting no change"}}, "atoms_in_the_cell": {"Ge": 29, "Se": 39, "Si": 32}, "density_g_per_cm3": 4.049, "youngs_modulus_gpa": 56.414, "mean_coordination": 3.24, "mean_bond_length_angstrom": 2.387, "formation_energy_ev_per_atom": -0.119, "bulk_modulus_gpa": 39.27, "shear_modulus_gpa": 22.376, "failures": [], "structure_from_the_learned_potential": {"cubic_cell_side_angstrom": 13.62, "positions_angstrom": {"Ge": [[8.505, 6.811, 7.359], [0.689, 3.123, 11.501], [4.366, 0.785, 12.893], [1.979, 1.005, 12.221], [12.435, 12.044, 11.534], [6.108, 12.708, 12.252], [2.635, 8.659, 6.971], [10.279, 8.545, 7.617], [1.637, 9.184, 11.007], [1.874, 7.661, 9.092], [11.513, 6.264, 12.472], [3.264, 4.23, 8.613], [4.19, 12.578, 7.326], [2.876, 11.121, 10.221], [10.014, 7.318, 10.886], [9.991, 12.395, 12.076], [1.292, 1.1, 3.468], [13.031, 13.215, 9.345], [3.229, 5.098, 6.251], [13.264, 1.55, 1.611], [6.139, 8.88, 11.353], [6.679, 4.384, 4.379], [4.925, 8.359, 13.443], [0.169, 13.354, 13.398], [1.795, 13.416, 10.144], [4.518, 7.269, 6.219], [6.479, 9.319, 3.42], [7.127, 11.997, 0.802], [8.155, 7.02, 0.431]], "Se": [[2.1, 1.713, 6.604], [12.211, 1.927, 10.875], [1.098, 3.378, 9.073], [9.979, 11.811, 2.916], [5.363, 2.958, 12.978], [7.463, 3.16, 6.418], [12.186, 2.319, 6.518], [7.027, 2.481, 2.808], [10.162, 0.451, 0.218], [4.87, 7.653, 3.873], [13.418, 5.68, 11.158], [9.117, 4.856, 1.132], [8.968, 10.284, 8.557], [13.189, 3.784, 0.601], [1.132, 8.134, 5.165], [10.184, 4.145, 8.645], [1.47, 11.644, 0.929], [10.731, 12.632, 6.356], [11.313, 1.86, 3.022], [6.773, 12.968, 4.576], [12.757, 5.745, 7.175], [10.312, 5.021, 4.692], [3.205, 5.711, 12.12], [0.259, 4.647, 3.942], [7.573, 13.514, 8.746], [11.937, 8.958, 1.814], [4.236, 0.534, 1.674], [1.059, 7.566, 0.83], [5.91, 6.387, 0.743], [0.192, 11.121, 7.759], [3.312, 11.336, 4.101], [8.571, 8.243, 2.629], [13.34, 11.184, 4.009], [5.377, 10.253, 1.412], [10.969, 9.046, 5.354], [8.521, 2.208, 11.132], [3.65, 4.227, 2.375], [4.773, 2.377, 8.934], [6.871, 5.226, 10.478]], "Si": [[3.23, 0.761, 8.479], [8.859, 10.622, 13.282], [0.114, 0.915, 5.593], [3.412, 1.51, 4.6], [2.59, 7.842, 12.799], [12.972, 12.334, 5.922], [10.965, 4.199, 13.537], [4.513, 13.053, 5.039], [9.814, 10.975, 5.043], [13.317, 6.787, 9.106], [6.372, 7.811, 7.608], [11.97, 3.473, 4.562], [0.962, 5.924, 5.77], [9.118, 4.63, 6.628], [8.836, 5.816, 9.471], [12.911, 9.62, 11.454], [7.415, 10.838, 5.201], [5.264, 11.069, 10.716], [9.905, 9.952, 1.623], [2.561, 10.912, 7.807], [6.977, 10.086, 7.426], [10.443, 2.185, 12.371], [8.043, 13.571, 11.011], [8.42, 8.618, 12.144], [5.723, 7.111, 9.78], [6.008, 11.822, 8.632], [5.136, 2.649, 1.601], [4.31, 3.715, 4.544], [3.559, 6.21, 9.92], [12.68, 8.177, 13.404], [11.735, 8.414, 9.64], [1.488, 12.342, 3.111]]}}, "structure_relaxed_by_dft": {"cubic_cell_side_angstrom": 13.564, "positions_angstrom": {"Ge": [[8.52, 6.792, 7.274], [1.054, 3.343, 11.778], [4.341, 0.684, 12.809], [1.987, 1.002, 12.195], [12.408, 12.039, 11.561], [6.138, 12.648, 12.2], [2.624, 8.658, 6.901], [10.242, 8.547, 7.604], [1.588, 9.18, 10.946], [1.837, 7.666, 9.024], [11.449, 6.235, 12.388], [3.321, 4.228, 8.561], [4.132, 12.62, 7.314], [2.847, 11.105, 10.154], [9.939, 7.291, 10.83], [9.966, 12.337, 12.053], [1.362, 1.097, 3.426], [12.899, 13.313, 9.422], [3.199, 5.08, 6.205], [13.194, 1.487, 1.607], [6.09, 8.854, 11.291], [6.671, 4.448, 4.297], [4.854, 8.335, 13.371], [0.246, 13.246, 13.378], [1.759, 13.381, 10.113], [4.494, 7.249, 6.18], [6.441, 9.291, 3.397], [7.108, 11.953, 0.837], [8.057, 6.972, 0.396]], "Se": [[2.094, 1.78, 6.551], [12.375, 1.907, 11.087], [1.239, 3.32, 9.18], [9.951, 11.729, 2.891], [5.317, 2.891, 12.88], [7.311, 3.231, 6.396], [12.225, 2.372, 6.562], [6.996, 2.459, 2.784], [9.988, 0.452, 0.276], [4.843, 7.6, 3.836], [13.158, 5.504, 10.901], [8.917, 4.786, 1.026], [8.901, 10.275, 8.535], [13.003, 3.778, 0.785], [1.16, 8.103, 5.052], [10.148, 4.094, 8.574], [1.484, 11.488, 0.956], [10.676, 12.589, 6.348], [11.375, 1.619, 3.199], [6.795, 12.966, 4.571], [12.637, 5.819, 7.075], [10.221, 4.892, 4.586], [3.152, 5.681, 12.019], [0.242, 4.667, 3.882], [7.539, 13.456, 8.68], [11.87, 8.788, 1.853], [4.248, 0.446, 1.657], [1.054, 7.502, 0.822], [5.807, 6.356, 0.727], [0.178, 11.091, 7.744], [3.354, 11.263, 4.142], [8.517, 8.148, 2.597], [13.289, 11.175, 3.954], [5.318, 10.227, 1.413], [10.955, 9.013, 5.336], [8.578, 2.175, 11.002], [3.571, 4.137, 2.31], [4.841, 2.377, 8.878], [6.827, 5.176, 10.399]], "Si": [[3.169, 0.866, 8.478], [8.834, 10.555, 13.252], [0.112, 0.915, 5.542], [3.436, 1.533, 4.616], [2.549, 7.819, 12.711], [12.92, 12.272, 5.899], [10.86, 4.173, 13.472], [4.534, 13.027, 5.026], [9.772, 10.923, 5.034], [13.222, 6.8, 9.031], [6.367, 7.778, 7.551], [11.956, 3.421, 4.563], [0.927, 5.92, 5.726], [9.072, 4.578, 6.566], [8.808, 5.775, 9.399], [12.806, 9.607, 11.419], [7.376, 10.815, 5.178], [5.227, 11.039, 10.669], [9.877, 9.846, 1.631], [2.538, 10.899, 7.751], [6.925, 10.051, 7.384], [10.445, 2.131, 12.327], [8.049, 13.498, 10.934], [8.355, 8.589, 12.096], [5.705, 7.085, 9.721], [5.953, 11.786, 8.575], [5.108, 2.581, 1.559], [4.325, 3.742, 4.482], [3.54, 6.219, 9.837], [12.611, 8.112, 13.354], [11.674, 8.428, 9.612], [1.554, 12.272, 3.099]]}}, "run_times": ["melt and quench on a learned NEP in LAMMPS, and an anneal on PET-MAD-S 1.6, 6 runs (100 atoms): 1,211 to 1,248 s each on 4 vCPUs (AMD EPYC).", "r²SCAN+rVV10 relaxation in VASP, 6 runs (100 atoms): 300 to 1,128 s each on 16 vCPUs (AMD EPYC, Intel Xeon).", "r²SCAN response to a field in VASP, 4 runs (100 atoms): 918 to 1,867 s each on 16 vCPUs (AMD EPYC, Intel Xeon).", "r²SCAN+rVV10 force constants in VASP, 4 runs (100 atoms): 436 to 519 s each on 16 vCPUs (AMD EPYC, Intel Xeon).", "r²SCAN+rVV10 elastic constants in VASP, 6 runs (100 atoms): 634 to 904 s each on 16 vCPUs (AMD EPYC, Intel Xeon).", "HSE06 levels in VASP, 4 runs (100 atoms): 158 to 271 s each on 16 vCPUs (AMD EPYC, Intel Xeon).", "r²SCAN optical spectrum in VASP, 4 runs (100 atoms): 531 to 734 s each on 16 vCPUs (AMD EPYC)."]}